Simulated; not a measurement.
{"film": "amorphous GeSe", "guest": "Zr", "charge": "0", "method": "Plane-wave PAW DFT in our DFT code, at Γ, in fixed periodic cells with one added atom of the guest. Many starts were proposed by a learned potential, and r²SCAN found every structure here, with a cutoff of 330 eV, coarse grids and a held total spin. Energies are single points at those structures, with a free spin and the program's search for lower electronic states, in r²SCAN, r²SCAN+rVV10 and PBEsol at 570 eV, and in HSE06 and DD-PBE0 at 510 eV. (The cutoffs are smooth, and the program's warnings quote their upper ends, 10% higher.) Another method may prefer another site, spin or path than r²SCAN's. DD-PBE0 is PBE0 with 1/ε∞ of exact exchange, here 0.11. A full shell with a wide gap was tested for a magnetic state only in r²SCAN. There is no spin–orbit coupling, and no thermal or zero-point term. A cell's highest filled and lowest empty Kohn–Sham levels are given where they lie at the guest, shifted for its images, which can put them outside the gap.", "cells": "The film is modelled by 6 periodic cells, with no surface, which were chosen from 10 for a low energy and a wide gap. First a learned NEP potential quenched them from the melt at a median rate of about 0.5 K/ps under 0.3 GPa, and the learned PET-MAD-S 1.6 annealed those. r²SCAN, in an earlier build of our DFT code, then aged each by keeping whichever of over 100 local disturbances lowered it, and r²SCAN+rVV10 relaxed it to zero stress. This record uses 2 of them.", "check_against_measurements": "This film and charge haven't been checked. In the method's main check, which it missed, singly charged ions' barriers in SiO₂ and As₂Se₃ were about a quarter too low. Six looser comparisons were from 56% too low to 31% too high, and four disputed or doubtful measurements were missed by factors of 2 to 9.", "known_errors": "Cells' barriers scatter by a median 21% of their mean. A missed chain leaves a barrier too high, and a missed site too low. Searched twice as hard from another seed, 11 barriers under 2.8 eV moved by a mean of 7% (37% at worst). Higher ones are usually too high: 11 moved by a mean of 12% (39% at worst), mostly downwards. The RPA, at r²SCAN's structures, differed from 113 full shells' barriers by a mean of 4%, and VASP's r²SCAN from 14 barriers by 1%. In cells four times as large, 9 barriers at charge +1 moved by a mean of 1.4%, and 3 other saddles weren't found again. Real films have rarer and deeper traps, and other defects, than a few small cells do.", "film_alone": {"atoms_in_a_cell": {"Ge": 52, "Se": 52}, "density_g_per_cm3": 4.72, "r²SCAN_permittivity_at_Γ_as_a_median_of_three_cells": {"static": 15.19, "optical": 8.98}, "gap_at_Γ_eV": {"r²SCAN": 0.98, "r²SCAN+rVV10": 0.97, "PBEsol": 0.78, "HSE06": 1.33, "DD-PBE0": 1.3}}, "definitions": "A cell's barrier is the highest top on the lowest chain of hops found that takes the guest from its lowest site to a site at least 10 Å away, and counts from the lowest site. The search, in r²SCAN, pulled the guest from the low sites in many directions, ran elastic bands between some of them, converged the saddles that mattered, and relaxed to both sides of each. The other methods were run only at the first site and r²SCAN's one or two highest tops, so they can miss their own highest. It's that atom's own barrier, with no field and no other defect. The charge is the whole cell's, and the barrier has no correction for its images. The film's strain energy is that of its atoms as they stand, with the guest taken away, over the untouched film. Its lasting change compares the last site with the first, each emptied and relaxed. Two of the film's atoms count as bonded up to 0.33 Å over their covalent radii's sum, unless both are Si, Ge, B or P and they share two or more N, O or C neighbours. A bond is listed as broken or made only if their distance also changes by over 0.5 Å, and a metal's contacts with metals, Si or Ge aren't listed.", "this_charge's_mean_energy_over_the_stablest_at_mid-gap_eV": {"r²SCAN": 0.0, "HSE06": 0.0}, "mean_barrier_eV": {"r²SCAN": 1.98, "r²SCAN+rVV10": 2.0, "PBEsol": 1.88, "HSE06": 2.09, "DD-PBE0": 2.04}, "methods_spread_percent_of_r²SCAN's": 11, "methods_agree_on_the_cells'_order": true, "rates": {"about": "log₁₀ of the rate a second of such a move, from each method's mean barrier, with an assumed prefactor of 10¹³ a second, no field, and the film and the charge unchanged. An error of 0.2 eV is 1.5 powers of ten at 400 °C.", "100 °C": {"r²SCAN": -13.7, "r²SCAN+rVV10": -14.0, "PBEsol": -12.4, "HSE06": -15.2, "DD-PBE0": -14.6, "r²SCAN's_slowest_and_fastest_cells": [-16.6, -11.0]}, "400 °C": {"r²SCAN": -1.8, "r²SCAN+rVV10": -2.0, "PBEsol": -1.1, "HSE06": -2.6, "DD-PBE0": -2.3, "r²SCAN's_slowest_and_fastest_cells": [-3.4, -0.3]}}, "by_cell": {"cell 1": {"search": "117 pulls and 4 bands met 129 sites and 17 converged saddles, in 9,130 force calls, of which the last 4,917 gained little or nothing.", "barrier_eV": {"r²SCAN": 2.19, "r²SCAN+rVV10": 2.21, "PBEsol": 2.03, "HSE06": 2.27, "DD-PBE0": 2.18}, "r²SCAN": {"lowest_site": {"film's_bonds_changed": {"broken": {"Ge–Se": 16, "Ge–Ge": 2}, "made": {"Ge–Se": 13, "Ge–Ge": 1}}, "neighbours_Å": "Se 2.57, Se 2.59, Se 2.63, Se 2.74, Se 2.80, Ge 3.02", "guest's_Bader_charge_e": 1.95, "cell's_moment_μB": 0, "film's_strain_energy_eV": 4.32, "atoms_within_3.6_Å_of_the_guest_xyz": "Se 2.41 0.03 0.87; Se -0.26 2.35 -1.06; Se 0.78 -1.08 -2.27; Se -2.55 -0.99 0.01; Se -0.81 0.89 2.52; Ge 0.30 -2.22 2.02; Ge 0.93 1.27 -2.79; Ge 3.00 -1.86 -0.58"}, "highest_top": {"distance_from_the_lowest_site_Å": 5.9, "film's_bonds_changed_since_then": {"broken": {"Ge–Se": 10, "Ge–Ge": 1}, "made": {"Ge–Se": 7, "Ge–Ge": 1}}, "neighbours_Å": "Se 2.44, Se 2.67, Se 2.68, Se 2.75, Se 2.82, Se 3.46", "guest's_Bader_charge_e": 1.93, "cell's_moment_μB": 0, "film's_strain_energy_eV": 4.72, "atoms_within_3.6_Å_of_the_guest_xyz": "Se -1.32 -1.44 1.46; Se 1.83 1.74 0.88; Se 1.92 -1.77 -0.61; Se -2.53 0.93 -0.55; Se 0.44 1.13 -2.54; Se -1.19 1.60 2.82; Ge 1.76 2.83 -1.33"}, "hops": [{"top_eV": 1.5, "neighbours_at_the_top_Å": "Se 2.44, Se 2.61, Se 2.72, Se 2.74, Ge 3.21, Ge 3.29, Se 3.48, Se 3.48", "next_site_eV": 1.15, "neighbours_there_Å": "Se 2.43, Se 2.65, Se 2.70, Se 2.80, Ge 3.03, Se 3.04, Ge 3.07", "guest_moves_Å": 2.5, "film's_largest_move_Å": 1.4, "lesser_sites_passed": 2}, {"top_eV": 2.1, "neighbours_at_the_top_Å": "Se 2.35, Se 2.64, Se 2.79, Ge 2.93, Se 2.94", "next_site_eV": 1.57, "neighbours_there_Å": "Se 2.43, Se 2.61, Se 2.77, Se 2.83, Se 2.92, Se 2.95", "guest_moves_Å": 2.7, "film's_largest_move_Å": 2.0, "lesser_sites_passed": 2}, {"top_eV": 2.19, "neighbours_at_the_top_Å": "Se 2.44, Se 2.67, Se 2.68, Se 2.75, Se 2.82, Se 3.46", "next_site_eV": 0.64, "neighbours_there_Å": "Se 2.50, Se 2.62, Se 2.78, Se 2.80, Se 2.85, Se 3.04", "guest_moves_Å": 3.6, "film's_largest_move_Å": 5.2, "lesser_sites_passed": 3}, {"top_eV": 1.16, "top_is": "the highest point of a pull or a band, as no saddle converged", "neighbours_at_the_top_Å": "Se 2.52, Se 2.74, Se 2.75, Se 2.76, Se 2.85, Se 3.20", "next_site_eV": 0.4, "neighbours_there_Å": "Se 2.47, Se 2.47, Se 2.66, Se 2.68", "guest_moves_Å": 1.1, "film's_largest_move_Å": 1.7, "lesser_sites_passed": 4}, {"top_eV": 1.49, "neighbours_at_the_top_Å": "Se 2.46, Se 2.47, Se 2.64, Se 2.75, Ge 3.15, Ge 3.38, Se 3.47", "next_site_eV": 0.47, "neighbours_there_Å": "Se 2.63, Se 2.63, Ge 2.78, Se 2.79, Se 2.83, Ge 2.83, Se 2.89, Ge 3.20, Se 3.23", "guest_moves_Å": 2.9, "film's_largest_move_Å": 1.7, "lesser_sites_passed": 3}, {"top_eV": 1.37, "neighbours_at_the_top_Å": "Se 2.54, Se 2.54, Se 2.69, Ge 2.69, Se 2.81, Ge 3.30", "next_site_eV": 1.22, "neighbours_there_Å": "Se 2.58, Se 2.59, Se 2.60, Ge 2.67, Se 2.92, Ge 3.00", "guest_moves_Å": 2.3, "film's_largest_move_Å": 0.9, "lesser_sites_passed": 2}], "film's_bonds_changed_at_the_end": {"broken": {"Ge–Se": 12, "Ge–Ge": 1}, "made": {"Ge–Se": 11, "Ge–Ge": 2}}, "lasting_change_in_the_film_eV": -1.02}}, "cell 2": {"search": "4 paths that a learned potential proposed, 263 pulls (93 of them drawing together atoms of the film that had lost a bond) and 15 bands met 208 sites and 41 converged saddles, in 17,404 force calls, of which the last 4,435 gained little or nothing.", "barrier_eV": {"r²SCAN": 1.78, "r²SCAN+rVV10": 1.78, "PBEsol": 1.73, "HSE06": 1.91, "DD-PBE0": 1.89}, "r²SCAN": {"lowest_site": {"film's_bonds_changed": {"broken": {"Ge–Se": 11, "Ge–Ge": 1}, "made": {"Ge–Se": 12, "Ge–Ge": 1}}, "neighbours_Å": "Se 2.60, Se 2.65, Se 2.71, Se 2.71, Se 2.73, Ge 2.88, Ge 3.37", "guest's_Bader_charge_e": 1.95, "cell's_moment_μB": 0, "film's_strain_energy_eV": 4.07, "atoms_within_3.6_Å_of_the_guest_xyz": "Se 1.07 -0.07 2.36; Se -2.49 -0.75 0.52; Se 1.28 -1.94 -1.40; Se -0.79 2.51 0.67; Se -0.82 1.17 -2.33; Ge 2.40 1.54 -0.34; Ge -2.83 1.64 -0.79; Ge -2.35 -2.43 -1.15"}, "highest_top": {"distance_from_the_lowest_site_Å": 11.1, "film's_bonds_changed_since_then": {"broken": {"Ge–Ge": 1, "Ge–Se": 15}, "made": {"Ge–Se": 11, "Ge–Ge": 3}}, "neighbours_Å": "Se 2.45, Se 2.59, Se 2.67, Se 2.68, Ge 2.80, Ge 3.11, Se 3.35", "guest's_Bader_charge_e": 1.87, "cell's_moment_μB": 0, "film's_strain_energy_eV": 4.26, "atoms_within_3.6_Å_of_the_guest_xyz": "Se 0.00 1.93 1.51; Se -1.19 -1.46 1.78; Se 0.31 -1.22 -2.35; Se -2.50 0.48 -0.83; Ge 2.61 -0.66 0.78; Ge -2.35 0.92 1.81; Se 1.34 2.30 -2.03"}, "hops": [{"top_eV": 1.69, "neighbours_at_the_top_Å": "Se 2.61, Se 2.62, Se 2.74, Se 2.80, Ge 2.82, Ge 2.82, Se 3.03", "next_site_eV": 0.92, "neighbours_there_Å": "Se 2.51, Se 2.68, Se 2.71, Ge 2.76, Ge 2.78, Se 2.78, Se 3.44", "guest_moves_Å": 3.7, "film's_largest_move_Å": 1.7, "lesser_sites_passed": 4}, {"top_eV": 1.75, "neighbours_at_the_top_Å": "Se 2.53, Se 2.65, Se 2.66, Ge 2.73, Se 2.76, Ge 3.19", "next_site_eV": 0.53, "neighbours_there_Å": "Se 2.54, Se 2.63, Ge 2.67, Se 2.77, Se 2.77, Se 2.87, Ge 3.21", "guest_moves_Å": 2.4, "film's_largest_move_Å": 1.7, "lesser_sites_passed": 3}, {"top_eV": 1.66, "neighbours_at_the_top_Å": "Se 2.52, Se 2.72, Se 2.74, Se 2.74, Ge 2.79, Ge 2.87, Ge 3.18", "next_site_eV": 0.34, "neighbours_there_Å": "Se 2.60, Se 2.66, Se 2.75, Ge 2.79, Se 2.80, Se 3.03, Se 3.04", "guest_moves_Å": 3.9, "film's_largest_move_Å": 3.0, "lesser_sites_passed": 7}, {"top_eV": 1.25, "neighbours_at_the_top_Å": "Se 2.60, Se 2.66, Se 2.74, Se 2.80, Ge 2.80, Se 3.03, Se 3.07", "next_site_eV": 0.29, "neighbours_there_Å": "Se 2.59, Se 2.69, Se 2.73, Se 2.75, Se 2.81, Ge 2.91, Se 2.96", "guest_moves_Å": 0.7, "film's_largest_move_Å": 2.5, "lesser_sites_passed": 1}, {"top_eV": 1.18, "neighbours_at_the_top_Å": "Se 2.67, Se 2.69, Se 2.70, Ge 2.73, Se 2.78, Se 2.86, Se 3.16", "next_site_eV": 0.61, "neighbours_there_Å": "Se 2.56, Se 2.64, Ge 2.77, Se 2.80, Ge 2.82, Se 2.83, Se 2.87", "guest_moves_Å": 1.8, "film's_largest_move_Å": 2.2, "lesser_sites_passed": 6}, {"top_eV": 1.78, "neighbours_at_the_top_Å": "Se 2.45, Se 2.59, Se 2.67, Se 2.68, Ge 2.80, Ge 3.11, Se 3.35", "next_site_eV": 1.2, "neighbours_there_Å": "Se 2.52, Se 2.70, Se 2.77, Ge 2.81, Se 2.81, Ge 2.86, Se 2.91", "guest_moves_Å": 3.0, "film's_largest_move_Å": 2.2, "lesser_sites_passed": 3}], "film's_bonds_changed_at_the_end": {"broken": {"Ge–Ge": 2, "Ge–Se": 16}, "made": {"Ge–Se": 13, "Ge–Ge": 3}}, "lasting_change_in_the_film_eV": 0.95}}}, "doubts": ["Some of these results are doubtful; see the notes after them."], "notes_on_the_results": {"doubts": ["In cell 2 the guest leaves the film damaged, so a lower way probably exists, which may be a collective one."]}, "run_times": ["further relaxations at one charge, in r²SCAN at the searches' cutoff, in our DFT code, 2 runs (105 atoms): 179 to 200 s each on one H100.", "a stretch of the search for hops, in r²SCAN at the searches' cutoff, in our DFT code, 4 runs (105 atoms): 601 to 1,194 s each on one H100.", "single points in r²SCAN, with the search for lower states, in our DFT code, 8 runs (104 to 105 atoms): 429 to 3,400 s each on 8 vCPUs (AMD EPYC 9755).", "single points in r²SCAN, then r²SCAN+rVV10, then PBEsol, with the search for lower states, in our DFT code, 6 runs (105 atoms): 525 to 1,119 s each on 8 vCPUs (AMD EPYC 9755).", "single points in HSE06, then DD-PBE0, with the search for lower states, in our DFT code, 6 runs (105 atoms): 50 to 65 s each on one H100.", "relaxations of the film with the guest taken out, in r²SCAN at the searches' cutoff, in our DFT code, 2 runs (104 atoms): 959 to 1,746 s each on 4 vCPUs (AMD EPYC 9755).", "searches for saddles and their ends with a learned potential, and not DFT, 2 runs (105 atoms): 677 to 690 s each on one shared H100.", "saddles from proposed paths, in r²SCAN at the searches' cutoff, in our DFT code (105 atoms): 227 s on one H100.", "bands that could complete a lower chain, in r²SCAN at the searches' cutoff, in our DFT code (105 atoms): 58 s on one H100."]}